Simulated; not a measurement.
{"material": "I4/mmm Pt₂Si(101) on Immm Nb₃B₄(001)", "family": "joints between two conductors", "design": {"substrate": "Nb3B4", "film": "Pt2Si", "fit": 1}, "method": "One abrupt interface between two stoichiometric slabs in vacuum, at 0 K, with the film strained to the substrate. Indices are on the axes of each space group's standard setting. Each crystal was relaxed beforehand in r²SCAN+rVV10 in VASP. The learned potential PET-MAD ranked its faces and endings, and with D3 chose the arrangement, and but for magnetic metals and some other magnets set the film's thinning and inner displacements and each slab's far face, which DFT holds as they are. r²SCAN+rVV10 in our DFT code (PAW, 480 eV, dipole correction) relaxed up to 6 Å on each side of the interface, and the same atoms of each slab alone, for up to three pairs of endings. The values are those of the pair with the highest work of separation less the cost of its two cuts, which is the potential's less what the bare slabs gain in DFT.", "check_against_measurements": {"summary": "The works were compared with published values for 30 pairs. The 6 pairs of solid elements, whose values rest on estimated surface energies, were 0.27 J/m² off (root mean square), but the 24 of a metal on a carbide, nitride or boride, mostly measured as liquid drops and then raised by 28% (the median by which the solid metals' calculated surface energies exceed their liquids' measured surface tensions), were 1.3 J/m² too high on average, and their differences hardly beat predicting none (1.15 against 1.26 J/m²). The work functions of 41 faces, nearly all of elements, were 0.31 eV off, and 0.11 eV too low on average. Works between other compounds, and the distance, are unchecked. About a fifth of the library was added after this comparison: most of its magnets, ordered alloys and semimetals, every crystal of over 24 atoms, and those with Pr, Nd or a noble gas.", "properties": {"work of separation": {"bar": "missed, with an error in a change of 1.18 J/m², against a bar of 0.45 and 1.44 for predicting no change", "least_change_taken_as_resolved": "1.45 J/m²"}, "contact potential": {"bar": "missed, with an error in a change of 0.41 eV, against a bar of 0.30 and 0.82 for predicting no change", "least_change_taken_as_resolved": "0.45 eV"}}}, "warnings": ["Nothing tests how far the two crystals would react in time, or whether this interface could be grown. Other faces, endings or oxygen contents can give very different values."], "substrate": {"formula": "Nb3B4", "space_group": "Immm", "lattice_lengths_A": [3.141, 3.298, 14.069], "face": "(001)", "cells_in_the_ending": 1, "outer_planes_before_relaxing": "Nb, B at 0.7 Å, B at 1.7 Å, Nb at 2.6 Å", "on_the_relaxed_bare_face": "each element's outermost atom lies at a depth of 0.0 Å for Nb and 0.7 Å for B", "bare_work_function_eV": 4.06}, "film": {"formula": "Pt2Si", "space_group": "I4/mmm", "lattice_lengths_A": [3.938, 3.938, 5.954], "face": "(101)", "cells_in_the_ending": 1, "outer_planes_before_relaxing": "Pt, Si at 0.8 Å, Pt at 1.6 Å", "on_the_relaxed_bare_face": "each element's outermost atom lies at a depth of 0.0 Å for Pt and 0.6 Å for Si", "note": "The lattice lengths are the unstrained crystal's, and the bare levels the strained film's.", "bare_work_function_eV": 4.98}, "fit": "3 cells of Pt₂Si(101) on 4 of Nb₃B₄(001), with [13-1] along [010], in 41.4 Å² and 92 atoms; the film is strained by +3.3% and −4.9% in the plane and +1.6% along its normal", "values": {"work_of_separation_J_per_m2": 4.12, "shortest_distance_across_A": 2.7, "contact_potential_eV": 0.93}, "standard_errors": {}, "definitions": {"work_of_separation_J_per_m2": "The energy to part the interface into two relaxed slabs, with the film still strained.", "shortest_distance_across_A": "The shortest distance between an atom of the substrate and one of the film.", "contact_potential_eV": "The film's work function less the substrate's, on the bare faces that join."}, "search": ["the learned potential PET-MAD, with D3's dispersion, relaxed 32 placings, and has a work of separation of 4.32 J/m² for this one", "Nb₃B₄ ends, before relaxing and in one cell of its face, in Nb, B at 0.7 Å, B at 1.7 Å, Nb at 2.6 Å", "Pt₂Si ends, before relaxing and in one cell of its face, in Pt, Si at 0.8 Å, Pt at 1.6 Å"], "other_endings": [], "bonding": "shortest distance across 2.70 Å (Pt–Nb, the film's atom first); contacts within 1.17 times their covalent radii and 0.7 Å of both atoms' shortest: Pt–Nb 24.1 per nm² at 2.70–3.19 Å, Si–Nb 7.2 per nm² at 2.79–2.90 Å", "structure": {"cell_A": [[0.0, 6.596, 0.0], [-6.282, -3.298, 0.0], [0.0, 0.0, 38.4]], "symbols": "Nb B B Nb B B Nb Nb B B Nb B B Nb Nb B B Nb B B Nb Nb B B Nb B B Nb Nb B B Nb B B Nb Nb B B Nb B B Nb Nb B B Nb B B Nb Nb B B Nb B B Nb Pt Si Pt Pt Si Pt Pt Si Pt Pt Si Pt Pt Si Pt Pt Si Pt Pt Si Pt Pt Si Pt Pt Si Pt Pt Si Pt Pt Si Pt Pt Si Pt", "substrate_atoms": 56, "positions_from_the_learned_potential_A": [[-3.14, 1.65, 6.52], [-1.57, 3.29, 7.22], [-3.14, 3.3, 8.16], [-1.57, 1.65, 9.06], [-0.0, 3.3, 9.96], [-1.57, 0.0, 10.92], [0.0, 1.65, 11.65], [-1.57, 3.3, 13.48], [-3.14, 1.65, 14.21], [-1.57, 1.65, 15.16], [-3.15, 0.01, 16.08], [-1.57, 1.64, 16.96], [-0.0, 1.65, 17.86], [-1.56, -0.01, 18.61], [-3.14, 4.95, 6.52], [-1.57, -0.0, 7.22], [-3.14, -0.0, 8.16], [-1.57, 4.95, 9.06], [-0.0, -0.0, 9.96], [-1.57, 3.3, 10.92], [0.0, 4.95, 11.65], [-1.57, -0.0, 13.48], [-3.14, -1.65, 14.21], [-1.57, 4.95, 15.15], [-3.15, 3.29, 16.08], [-1.57, 4.94, 16.95], [-6.27, 1.65, 17.88], [-1.56, 3.31, 18.61], [-0.0, 1.65, 6.52], [-4.71, -0.0, 7.22], [-0.0, 3.3, 8.16], [-4.71, -1.65, 9.06], [-3.14, -0.0, 9.96], [-4.71, 3.3, 10.92], [-3.14, 4.95, 11.65], [-4.71, -0.0, 13.48], [-6.28, -1.65, 14.21], [-4.71, -1.65, 15.17], [-6.27, 3.29, 16.07], [-4.71, -1.66, 17.0], [-3.14, -1.65, 17.86], [-4.72, 3.3, 18.72], [-0.0, 4.95, 6.52], [-4.71, 3.29, 7.22], [-0.0, 6.59, 8.16], [-4.71, 1.65, 9.06], [-3.14, 3.3, 9.96], [-4.71, 0.0, 10.92], [-3.14, 1.65, 11.65], [-4.71, 3.3, 13.48], [-6.28, 1.65, 14.21], [-4.71, 1.65, 15.16], [-6.28, 0.01, 16.08], [-4.71, 1.66, 16.99], [-3.15, 1.66, 17.89], [-4.71, 0.02, 18.69], [-2.36, -0.64, 31.88], [-2.36, 3.72, 31.37], [-0.27, 4.86, 30.38], [-2.37, 3.85, 28.81], [-0.3, 4.93, 27.96], [-2.41, -0.6, 27.13], [-0.42, 4.89, 25.49], [-2.51, -0.62, 24.65], [-2.57, 3.76, 23.8], [-2.5, -0.55, 22.2], [-4.68, 0.51, 21.4], [-0.35, 4.88, 20.47], [-4.46, 2.66, 31.88], [-4.46, 0.42, 31.37], [-2.36, 1.57, 30.38], [-4.47, 0.55, 28.81], [-2.4, 1.63, 27.96], [-4.51, 2.7, 27.13], [-2.51, 1.59, 25.49], [-4.62, 2.66, 24.68], [-4.64, 0.41, 23.85], [-4.67, 2.66, 22.29], [-0.53, 0.55, 21.21], [-2.76, 1.58, 20.44], [-0.27, 2.66, 31.88], [-0.27, 0.42, 31.37], [-4.46, -1.73, 30.38], [-0.28, 0.55, 28.81], [-4.49, -1.67, 27.96], [-0.32, 2.7, 27.13], [-4.61, -1.7, 25.49], [-0.45, 2.68, 24.65], [-0.45, 0.46, 23.8], [-0.56, 2.73, 22.21], [-2.52, 3.83, 21.24], [-4.66, -1.74, 20.9]], "relaxed_positions_A": [[-3.14, 1.65, 6.52], [-1.57, 3.29, 7.22], [-3.14, 3.3, 8.16], [-1.57, 1.65, 9.06], [-0.0, 3.3, 9.96], [-1.57, 0.0, 10.92], [0.0, 1.65, 11.65], [-1.57, 3.3, 13.48], [-3.14, 1.65, 14.22], [-1.57, 1.65, 15.17], [-3.14, -0.01, 16.09], [-1.58, 1.64, 17.0], [-0.01, 1.66, 17.9], [-1.57, -0.01, 18.66], [-3.14, 4.95, 6.52], [-1.57, -0.0, 7.22], [-3.14, -0.0, 8.16], [-1.57, 4.95, 9.06], [-0.0, -0.0, 9.96], [-1.57, 3.3, 10.92], [0.0, 4.95, 11.65], [-1.57, 0.0, 13.48], [-3.14, -1.65, 14.22], [-1.57, 4.95, 15.17], [-3.15, 3.3, 16.09], [-1.57, 4.94, 16.99], [-6.27, 1.65, 17.87], [-1.56, 3.31, 18.66], [-0.0, 1.65, 6.52], [-4.71, -0.0, 7.22], [-0.0, 3.3, 8.16], [-4.71, -1.65, 9.06], [-3.14, -0.0, 9.96], [-4.71, 3.3, 10.92], [-3.14, 4.95, 11.65], [-4.71, 0.0, 13.48], [-6.28, -1.65, 14.22], [-4.71, -1.65, 15.18], [-6.28, 3.3, 16.09], [-4.71, -1.65, 17.06], [-3.14, -1.65, 17.9], [-4.73, 3.29, 18.78], [-0.0, 4.95, 6.52], [-4.71, 3.29, 7.22], [-0.0, 6.59, 8.16], [-4.71, 1.65, 9.06], [-3.14, 3.3, 9.96], [-4.71, 0.0, 10.92], [-3.14, 1.65, 11.65], [-4.71, 3.3, 13.48], [-6.28, 1.65, 14.22], [-4.71, 1.65, 15.17], [-6.28, -0.01, 16.08], [-4.71, 1.65, 17.01], [-3.15, 1.65, 17.89], [-4.73, 0.05, 18.76], [-2.33, -0.64, 32.0], [-2.33, 3.72, 31.48], [-0.23, 4.86, 30.5], [-2.34, 3.84, 28.93], [-0.27, 4.92, 28.07], [-2.38, -0.6, 27.25], [-0.38, 4.89, 25.61], [-2.49, -0.62, 24.76], [-2.55, 3.77, 23.92], [-2.5, -0.55, 22.31], [-4.7, 0.52, 21.51], [-0.4, 4.88, 20.64], [-4.42, 2.66, 32.0], [-4.42, 0.42, 31.48], [-2.33, 1.56, 30.5], [-4.43, 0.54, 28.93], [-2.36, 1.62, 28.07], [-4.47, 2.7, 27.25], [-2.48, 1.59, 25.61], [-4.59, 2.66, 24.79], [-4.62, 0.42, 23.95], [-4.67, 2.69, 22.37], [-0.53, 0.57, 21.28], [-2.74, 1.58, 20.58], [-0.23, 2.66, 32.0], [-0.23, 0.42, 31.48], [-4.42, -1.74, 30.5], [-0.24, 0.54, 28.93], [-4.45, -1.68, 28.07], [-0.28, 2.7, 27.25], [-4.57, -1.71, 25.61], [-0.42, 2.67, 24.76], [-0.43, 0.46, 23.91], [-0.57, 2.72, 22.31], [-2.55, 3.83, 21.34], [-4.67, -1.71, 20.96]], "largest_force_eV_per_A": 0.027}, "run_times": ["structure search with the learned potential PET-MAD and D3 (92 atoms): 112 s on 16 vCPUs (AMD EPYC).", "r²SCAN+rVV10 relaxation of a slab in our DFT code, 3 runs (36 to 92 atoms): 47 to 348 s each on 16 vCPUs (AMD EPYC, Intel Xeon).", "r²SCAN+rVV10 single point of a slab in our DFT code, 3 runs (36 to 92 atoms): 40 to 700 s each on 16 vCPUs (Intel Xeon)."]}